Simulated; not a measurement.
{"formula": "Ge5Si11", "space_group": "Cm", "property": "lattice thermal conductivity", "of": {"temperature_K": 600}, "method": {"name": "the phonons' Boltzmann equation with three-phonon, four-phonon and isotope scattering, and wave-like tunnelling between branches, on forces from r²SCAN", "program": "The DFT code, phono3py 4.13 and FourPhonon 1.3, with our own scripts for the force constants", "known_error": "Our test against measurement left out runs that failed such a check."}, "notes": ["Ge and Si are ordered here on sites with like surroundings, over which a real sample may mix them at random. The conductivity is the ordered model's. Scattering by disorder is left out, so the disordered alloy's may be several times lower, above all where it mixes unlike masses.", "This cell is nearly made up of copies of a smaller one, whose branches it folds together, so tunnelling's share isn't settled. In our test, on structures that a learned potential relaxed and with its forces, practically pure MgO, Si and AlN in cells of 16 to 64 atoms got 11 to 25% less conductivity than in their own cells, and up to 22% of it counted as tunnelling, against under 1%.", "An element's sites are numbered in the order in which the structure lists them.", "Wavevectors q are in the reciprocal axes of the conventional cell."], "caution": "Some of these results are doubtful; see the notes after them.", "values": {"conductivity_W_per_m_K": null}, "structure": {"cell": {"a": 27.809, "b": 3.895, "c": 13.492, "beta": 113.83}, "sites": [["Ge", "2a", 0, 0, 0], ["Ge", "2a", 0.028, 0, 0.3565], ["Ge", "2a", 0.1241, 0, 0.4375], ["Ge", "2a", 0.4036, 0, 0.1725], ["Ge", "2a", 0.528, 0, 0.6073], ["Ge", "2a", 0.6534, 0, 0.0443], ["Ge", "2a", 0.7478, 0, 0.6263], ["Ge", "2a", 0.7795, 0, 0.4808], ["Ge", "2a", 0.8702, 0, 0.0582], ["Ge", "2a", 0.9038, 0, 0.9169], ["Si", "2a", 0.0295, 0, 0.8557], ["Si", "2a", 0.1222, 0, 0.9321], ["Si", "2a", 0.1537, 0, 0.7935], ["Si", "2a", 0.1549, 0, 0.2944], ["Si", "2a", 0.2475, 0, 0.3697], ["Si", "2a", 0.2467, 0, 0.8731], ["Si", "2a", 0.279, 0, 0.2312], ["Si", "2a", 0.2797, 0, 0.7366], ["Si", "2a", 0.372, 0, 0.3137], ["Si", "2a", 0.3721, 0, 0.8071], ["Si", "2a", 0.4039, 0, 0.6694], ["Si", "2a", 0.497, 0, 0.7498], ["Si", "2a", 0.4976, 0, 0.2463], ["Si", "2a", 0.5304, 0, 0.1109], ["Si", "2a", 0.623, 0, 0.1881], ["Si", "2a", 0.6228, 0, 0.6863], ["Si", "2a", 0.6539, 0, 0.5482], ["Si", "2a", 0.7482, 0, 0.1236], ["Si", "2a", 0.7762, 0, 0.9805], ["Si", "2a", 0.8741, 0, 0.5619], ["Si", "2a", 0.9033, 0, 0.4206], ["Si", "2a", 0.9959, 0, 0.4966]], "relaxed_in": "r²SCAN", "starting_structure": "a calculated one from the Open Quantum Materials Database"}, "ground_state": {"method": "r²SCAN", "program": "dft", "energy_above_hull_meV_per_atom": 7, "magnetic_order": "none"}, "notes_on_the_results": {"notes": ["The conductivity isn't settled, since the mesh of phonons is too coarse for it.", "The solution itself came to 15.8 W/(m K), as a mean over directions. That and the figures below may be far off, and count as no values. The force constants were fitted to the forces in 142 randomly displaced supercells, with Born charges found by perturbation theory with r²SCAN.", "By direction, the solution came to 13.1 W/(m K) along a, 20.6 along b and 14.0 along c.", "The heat capacity is 1.89 MJ/(m³ K). In displacements as large as classical thermal motion's, the cubic forces are 20% of the harmonic ones. The strongest bonds set that figure, which says little of a loosely held atom. Over all the modes, most of which carry little heat, the phonons' widths are on average 0.8% of their frequencies. Four-phonon collisions make 10% of the scattering of those that carry the heat.", "Half of the heat is carried by phonons below 59 cm⁻¹, and nine tenths below 148, in a spectrum that reaches 501. Half is carried by free paths of over 230 nm, in modes that hold 0.45% of the heat capacity. Half is carried by phonons that are faster than 3.6 km/s, and half by those that live longer than 53 ps. These medians follow whichever modes still carry the heat, so more scattering can raise them.", "By frequency, in steps of 20 cm⁻¹ from zero, the shares of the heat are 7, 18, 25, 23, 8, 5, 2, 4, 2 and 2%, with 4% above 200. By branch, counted from the lowest at each wavevector, the first 6 carry 33, 22, 14, 4, 2 and 2%, and the other 90 together 23%.", "These are the 8 modes with the largest shares of the heat on this mesh of 162 wavevectors, each with its number of equivalent wavevectors, its frequency, speed and lifetime, and their joint share: branch 1 at q = (0, 1/9, 0), ×2, 34 cm⁻¹, 3.5 km/s, 260 ps, 3.8%; branch 1 at q = (1/3, 0, −1/3), ×2, 32 cm⁻¹, 3.8 km/s, 240 ps, 3.7%; branch 2 at q = (1/3, 0, 0), ×2, 18 cm⁻¹, 4.0 km/s, 520 ps, 3.4%; branch 1 at q = (1/3, 0, 0), ×2, 17 cm⁻¹, 4.0 km/s, 520 ps, 3.4%; branch 1 at q = (1/3, 1/9, 0), ×4, 42 cm⁻¹, 4.1 km/s, 100 ps, 3.3%; branch 1 at q = (1/3, 1/9, −1/3), ×4, 48 cm⁻¹, 3.7 km/s, 100 ps, 2.4%; branch 1 at q = (2/3, 0, −1/3), ×2, 36 cm⁻¹, 3.4 km/s, 240 ps, 2.4%; branch 3 at q = (0, 0, 1/3), ×2, 61 cm⁻¹, 6.3 km/s, 61 ps, 2.3%. The modes nearest Γ also stand for the longer waves that the mesh misses, so their shares, and those of the lowest frequencies, depend on the mesh.", "It would be 12% higher without four-phonon scattering, 4% higher with one isotope of each element, and 1% lower by relaxation times, which treat every collision as resisting the flow. Tunnelling between modes gives 2% of it, or 0.28 W/(m K), which is left out of the shares of the heat above. Our own correction for the longest sound waves, which phono3py's mesh samples poorly, gives 15% of the conductivity. In grains of 100 nm, whose walls scatter every phonon, it is 6.23 W/(m K), or 39% as much. That includes 0.30 W/(m K) of tunnelling, which was calculated again with the walls' scattering added to the modes' widths. Of the heat in those grains, tunnelling aside, half is carried below 92 cm⁻¹ and nine tenths below 199, and the lowest three branches carry 37%. With tunnelling, the conductivity within such a grain is 3.80 W/(m K) along a, 10.6 along b and 4.27 along c.", "By the fitted force constants, the lowest optical mode at Γ is 69 cm⁻¹, moving the atoms mostly along b, with 88% of its kinetic energy on Ge (35% on Ge9 and 35% on Ge4) and 12% on Si; and the lowest mode of the waves that double the cell, at the zone-boundary point q = (1, 0, 0), is 47 cm⁻¹, moving the atoms mostly along b, with 68% of its kinetic energy on Ge (15% on Ge4 and 14% on Ge9) and 32% on Si. A mode can be low because its atoms are heavy, so these shares needn't show which atom is held most loosely.", "A separate calculation of its harmonic spectrum, by frozen waves, found no imaginary mode at its own wavevectors.", "The remaining notes are on the crystal's structure and ground state.", "At its size, the gap in r²SCAN is typically 20 to 40% too narrow, by our tests, and can be under half the real one."]}, "run_times": {"this_property": ["Drawing of randomly displaced supercells: 5 s on 4 vCPUs (AMD EPYC).", "r²SCAN single point, 146 runs: from 16 s (128 atoms, 2 k-points) to 2.4 min (160 atoms, 2×2×2 k-mesh) on 16 vCPUs (Intel Xeon), summing to 1.7 h.", "r²SCAN DFPT permittivity and Born charges with their ground state (32 atoms, 80 k-points, further k-points of its own for the field's response): 6.1 min on 16 vCPUs (AMD EPYC).", "phono3py and FourPhonon, phonon Boltzmann transport with three-phonon scattering and randomly sampled four-phonon processes, after a fit of force constants to given forces (32 atoms, 162 three-phonon q-points): 27 min on 32 vCPUs (AMD EPYC).", "Together these used 44 vCPU-hours."]}}